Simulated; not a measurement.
{"formula": "CaBiFeO5", "space_group": "P2_1/c", "property": "Bader charges", "method": {"name": "r²SCAN+U (U = 2.5 eV on Fe), with Bader's analysis of the density", "program": "our DFT code", "known_error": "In our tests on over 100 crystals, our DFT code's and VASP's mean charges of an element differed by 0.01 e in the median, and by about 0.3 e at most, in perchlorates, where our DFT code's match a calculation with all the electrons."}, "notes": ["Sites are numbered by element in the order of the structure's list, and are given only where an element's atoms differ by 0.05 e or more.", "A Bader charge is not an oxidation state: in a salt it's usually smaller, and in an alloy it also counts how the atoms share the space.", "Our own script averages the atoms' charges, and gives any maximum of the density on a bond between two like atoms of a non-metal or metalloid to those atoms.", "The values leave out spin–orbit coupling.", "The remaining notes are on the crystal's structure and ground state.", "In our tests on oxides, the gap in r²SCAN with a U missed measured ones by 0.5 eV on average, and was about as often too wide as too narrow.", "r²SCAN+U can choose the wrong magnetic order, or give one to a crystal that really has none."], "values": {"mean_charges_e": {"Ca": 1.64, "Bi": 2.57, "Fe": 1.87, "O": -1.21}, "charges_of_unlike_sites_e": {"O1": -1.2, "O2": -1.21, "O3": -1.21, "O4": -1.2, "O5": -1.25}, "mean_basin_volumes_Å3": {"Ca": 12.8, "Bi": 13.7, "Fe": 9.4, "O": 17.2}}, "structure": {"cell": {"a": 5.834, "b": 10.418, "c": 8.444, "beta": 106.97}, "sites": [["Ca", "4e", 0.0298, 0.0985, 0.178], ["Bi", "4e", 0.4855, 0.0986, 0.8436], ["Fe", "4e", 0.3883, 0.6181, 0.0605], ["O", "4e", 0.2284, 0.5207, 0.1863], ["O", "4e", 0.2283, 0.7191, 0.5247], ["O", "4e", 0.2858, 0.0449, 0.0136], ["O", "4e", 0.3341, 0.222, 0.3147], ["O", "4e", 0.3492, 0.5469, 0.8448]], "relaxed_in": "r²SCAN+U (U = 2.5 eV on Fe)", "starting_structure": "a calculated one from the Materials Project"}, "ground_state": {"method": "r²SCAN+U", "program": "our DFT code", "energy_above_hull_meV_per_atom": 91, "magnetic_order": "antiferromagnetic"}, "run_times": {"this_property": ["Our DFT code, r²SCAN+U single point with Bader charges (32 atoms, 90 k-points, spin-polarised): 1.7 min on 16 vCPUs (AMD EPYC)."]}}